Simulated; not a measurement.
{"formula": "C9H14O4S", "space_group": "P-1", "property": "relaxed structure and formation energy", "method": {"name": "r²SCAN+rVV10", "program": "dft", "known_error": "On molecular and organic crystals with hydrogen in our tests, none with a Hubbard U, it put 14 formation energies 0.1 eV per atom below their measured enthalpies, and made volumes 5% too small, on average. Its competing phases and elements may have used any of our builds. Put on one zero, their energies agreed within 0.13 meV per atom in nine of ten, but about one magnetic run in fifty ended in another state."}, "notes": ["The hull is built from a list of measured and predicted phases of these elements, in the same method. Most of those were relaxed by a learned potential and then loosely by DFT, which in a few left the potential's cell as it was.", "The formation energy leaves out zero-point energy, which matters with so much hydrogen.", "The cohesive energy is relative to free atoms, and not to free molecules.", "An organic compound can lie far above the hull and still keep, since its bonds change only over high barriers.", "The groups are judged by their atoms' distances, and leave out bonds to metals.", "A label such as C1 counts that element's sites, in the structure's order.", "The formation energy is relative to graphite, H₂ molecules, O₂ molecules and orthorhombic S₈.", "Our list of phases has no other structure of this formula, so none was compared.", "In a crystal of molecules, the gap in r²SCAN+rVV10 was typically 35 to 45% narrower than by G₀W₀ in our tests."], "values": {"formation_energy_eV_per_atom": -0.327, "energy_above_hull_meV_per_atom": 199, "cohesive_energy_eV_per_atom": 4.49, "band_gap_eV": 4.25, "gap_is_direct": false, "least_direct_gap_eV": 4.27, "density_g_per_cm3": 1.52, "volume_Å3_per_atom": 8.54, "magnetic_order": "none", "covalent_groups_of_non_metals_per_formula_unit": {"C9H14O4S": 1}, "dimensions_of_bonding": 0, "is_polar": false, "nearest_neighbours_Å": {"C–H": 1.08, "C–O": 1.21, "O–S": 1.43, "C–C": 1.47}, "neighbours": {"C1 and C9": "3 H at 1.09 Å and 1 C at 1.53 Å", "C2": "2 H at 1.08 Å (115° apart) and 2 C at 1.48 and 1.52 Å (C–C–C 61°)", "C3": "4 C (2 at 1.53, 1 at 1.54 and 1 at 1.55 Å)", "C4": "3 H at 1.09 Å and 1 S at 1.76 Å", "C5": "1 H at 1.09 Å, 1 O at 1.47 Å and 2 C at 1.51 and 1.55 Å", "C6 and C8": "1 H at 1.08 Å and 3 C at 1.47 to 1.52 Å", "C7": "1 O at 1.21 Å and 2 C at 1.47 and 1.54 Å", "H1, H2, H3, H4, H5, H6, H7, H8, H9, H10, H11, H12, H13 and H14": "1 C at 1.08 to 1.09 Å", "O1": "1 C at 1.47 Å and 1 S at 1.58 Å (C–O–S 120°)", "O2 and O3": "1 S at 1.43 to 1.44 Å", "O4": "1 C at 1.21 Å", "S": "3 O (1 at 1.43, 1 at 1.44 and 1 at 1.58 Å) and 1 C at 1.76 Å"}, "lowest_mixture_of_other_formulas": [{"formula": "H2O", "space_group": "R-3", "share_of_atoms": 0.429, "formation_energy_eV_per_atom": -1.067, "structure_is_from": "the Materials Project"}, {"formula": "CH4", "space_group": "I-43m", "share_of_atoms": 0.268, "formation_energy_eV_per_atom": -0.258, "structure_is_from": "the Materials Project"}, {"formula": "C", "share_of_atoms": 0.268}, {"formula": "S", "share_of_atoms": 0.036}], "energy_above_that_mixture_meV_per_atom": 199}, "structure": {"cell": {"a": 5.714, "b": 7.597, "c": 11.883, "alpha": 84.86, "beta": 78.42, "gamma": 71.21}, "sites": [["C", "2i", 0.0352, 0.2644, 0.1147], ["C", "2i", 0.0826, 0.1506, 0.7926], ["C", "2i", 0.2285, 0.7414, 0.8303], ["C", "2i", 0.2531, 0.7164, 0.4505], ["C", "2i", 0.2544, 0.8312, 0.708], ["C", "2i", 0.2873, 0.0184, 0.7154], ["C", "2i", 0.3068, 0.8657, 0.9016], ["C", "2i", 0.3211, 0.0379, 0.8369], ["C", "2i", 0.4154, 0.5448, 0.8314], ["H", "2i", 0.0326, 0.3173, 0.0262], ["H", "2i", 0.0898, 0.8804, 0.1722], ["H", "2i", 0.0893, 0.3584, 0.161], ["H", "2i", 0.0622, 0.2969, 0.7772], ["H", "2i", 0.1779, 0.1285, 0.1121], ["H", "2i", 0.202, 0.8545, 0.4101], ["H", "2i", 0.2458, 0.6133, 0.3942], ["H", "2i", 0.3642, 0.4548, 0.7805], ["H", "2i", 0.3936, 0.0701, 0.6418], ["H", "2i", 0.4382, 0.6792, 0.474], ["H", "2i", 0.4162, 0.7429, 0.6516], ["H", "2i", 0.4143, 0.4876, 0.9188], ["H", "2i", 0.3928, 0.4557, 0.2053], ["H", "2i", 0.4402, 0.1104, 0.8586], ["O", "2i", 0.0327, 0.8639, 0.6539], ["O", "2i", 0.0919, 0.5319, 0.6282], ["O", "2i", 0.2224, 0.2124, 0.4565], ["O", "2i", 0.359, 0.82, 0.9963], ["S", "2i", 0.0228, 0.713, 0.573]], "relaxed_in": "r²SCAN+rVV10", "before_relaxation": {"source": "a measured one from the Crystallography Open Database", "space_group": "P-1", "cell": {"a": 5.856, "b": 7.75, "c": 12.253, "alpha": 84.29, "beta": 79.53, "gamma": 72.07}, "sites": [["C", "2i", 0.0212, 0.2725, 0.1179], ["C", "2i", 0.0912, 0.1382, 0.7904], ["C", "2i", 0.2332, 0.7402, 0.8325], ["C", "2i", 0.2392, 0.7262, 0.4591], ["C", "2i", 0.2595, 0.8254, 0.7127], ["C", "2i", 0.2857, 0.0115, 0.7187], ["C", "2i", 0.3035, 0.8654, 0.9011], ["C", "2i", 0.3181, 0.0332, 0.8364], ["C", "2i", 0.4188, 0.5496, 0.8365], ["H", "2i", 0.0216, 0.3202, 0.0425], ["H", "2i", 0.0558, 0.8956, 0.1814], ["H", "2i", 0.0646, 0.3515, 0.1606], ["H", "2i", 0.0655, 0.267, 0.7735], ["H", "2i", 0.1366, 0.1539, 0.1194], ["H", "2i", 0.1827, 0.846, 0.426], ["H", "2i", 0.2452, 0.6381, 0.408], ["H", "2i", 0.3774, 0.47, 0.7934], ["H", "2i", 0.3813, 0.06, 0.6561], ["H", "2i", 0.3988, 0.707, 0.4765], ["H", "2i", 0.405, 0.7498, 0.6677], ["H", "2i", 0.4157, 0.5028, 0.9121], ["H", "2i", 0.4213, 0.4425, 0.1935], ["H", "2i", 0.4332, 0.095, 0.8492], ["O", "2i", 0.0465, 0.8511, 0.6578], ["O", "2i", 0.1309, 0.5277, 0.6297], ["O", "2i", 0.2018, 0.2375, 0.4436], ["O", "2i", 0.3498, 0.8254, 0.994], ["S", "2i", 0.041, 0.7033, 0.5805]]}}, "measured": ["Measured at an unlisted temperature: a = 5.856 Å, b = 7.750 Å, c = 12.253 Å, α = 84.29°, β = 79.53° and γ = 72.07° (Kremer et al., Acta Crystallographica E, 2010; COD 2225518). The relaxed volume is 8.0% smaller. In the measured cell, the relaxed fractional coordinates put every atom within 0.27 Å of its measured place."], "notes_on_the_results": {"notes": ["DFT reaches this structure both by itself and after a learned potential has taken the relaxation's first steps. No distortion of lower symmetry was looked for, except any that an order of spins or orbitals brings, so the crystal may be unstable against one.", "Its volume ends 8% smaller than in the measured structure from which it began. The calculation leaves out thermal and zero-point expansion.", "The strongest bonds, judged by their lengths, form separate C₉H₁₄O₄S groups, and the shortest contact between those is H–H at 2.26 Å. Between atoms other than H it is O–O at 3.12 Å.", "No moments survive from a start with parallel spins.", "The band gap is indirect, from the zone-boundary point k = (0.5, 0, 0.5) to the zone-boundary point k = (0, 0.5, 0). The least direct gap lies at the zone-boundary point k = (0, 0.5, 0). Here k is in the reciprocal axes of the conventional cell."]}, "run_times": {"relaxation_and_ground_state": ["The learned potential PET-MAD, first guess at the structure, which DFT may not use (56 atoms): 27 s on 4 vCPUs (Intel Xeon).", "r²SCAN+rVV10 single point, 2 runs (56 atoms, 18 k-points, spin-polarised): 11 to 15 s each on 16 vCPUs.", "r²SCAN+rVV10 relaxation, 5 runs (56 atoms): from 10 s (24 k-points, 2 steps) to 35 s (18 k-points, 16 steps) on 16 vCPUs, summing to 91 s.", "r²SCAN+rVV10 single point with band energies, 3 runs (56 atoms, 24 k-points): from 9 s (bands at 15 k-points) to 26 s (bands at 69 k-points) on 16 vCPUs, summing to 51 s.", "Together these used 47 vCPU-minutes."]}}